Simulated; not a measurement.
{"formula": "MgAl(HPO4)(PO4)·2H2O", "space_group": "P2_1", "property": "band gap", "method": {"name": "HSE06, without phonons or spin–orbit coupling, but for the values that name the coupling", "program": "dft"}, "notes": ["Coordinates of k are in the reciprocal axes of the conventional cell."], "values": {"band_gap_eV": 7.2, "gap_type": "indirect", "valence_top_at": "zone-boundary point k = (0.5, 0, −0.5)", "conduction_bottom_at": "Γ", "least_direct_gap_eV": 7.28, "least_direct_gap_at": "Γ", "band_gap_with_spin_orbit_eV": 7.2}, "structure": {"cell": {"a": 4.986, "b": 7.767, "c": 9.933, "beta": 102.92}, "sites": [["Mg", "2a", 0.0132, -0.0058, 0.3484], ["Al", "2a", 0.2249, 0.5403, 0.1265], ["H", "2a", 0.249, 0.1447, 0.1678], ["H", "2a", 0.25, 0.7367, 0.8297], ["H", "2a", 0.2484, 0.8252, 0.6893], ["H", "2a", 0.2847, 0.2741, 0.4934], ["H", "2a", 0.4143, 0.9739, 0.2054], ["P", "2a", 0.3087, 0.2571, 0.9201], ["P", "2a", 0.3614, 0.6092, 0.4353], ["O", "2a", 0.1129, 0.1029, 0.8838], ["O", "2a", 0.1583, 0.7379, 0.7327], ["O", "2a", 0.2106, 0.7767, 0.4128], ["O", "2a", 0.2337, 0.0281, 0.1996], ["O", "2a", 0.238, 0.4775, 0.5165], ["O", "2a", 0.252, 0.3377, 0.054], ["O", "2a", 0.2853, 0.3826, 0.8035], ["O", "2a", 0.3297, 0.149, 0.4823], ["O", "2a", 0.3942, 0.6851, 0.0372], ["O", "2a", 0.3983, 0.5234, 0.2989]], "relaxed_in": "r²SCAN", "starting_structure": "a calculated one from the Materials Cloud three-dimensional crystals database, as copied in the data set Massive Atomic Diversity"}, "ground_state": {"method": "r²SCAN", "program": "dft", "energy_above_hull_meV_per_atom": 8, "band_gap_eV": 6.02, "magnetic_order": "none"}, "notes_on_the_results": {"notes": ["Spin–orbit coupling doesn't change the gap in r²SCAN on this structure, and so is taken not to change HSE06's."], "on_the_method": {"known_error": "In our tests on 19 crystals other than halides to which it gave over 6 eV, HSE06 missed the measured gap, mostly an edge of absorption, by 0.65 eV on average, and was usually too narrow."}}, "run_times": {"this_property": ["HSE06 single point with band energies (38 atoms, 16 k-points, bands at 4 k-points): 38 s on 16 vCPUs (AMD EPYC).", "r²SCAN+SOC single point with band energies (38 atoms, 30 k-points, with a search for the band edges over many further k-points): 2.8 min on 16 vCPUs (AMD EPYC).", "Together these used 55 vCPU-minutes.", "Of these, the runs added for a study of the band edges with spin–orbit coupling (methods run: r²SCAN+SOC) used 45 vCPU-minutes.", "A calculation may also rest on runs that weren't added for it."]}}